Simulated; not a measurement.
{"fragment": "SiH2CH3", "formula": "SiCH5", "covered_by": "CO*, 4 in the cell, or 3.6 a nm²", "face": "CoSi₂(111)", "about": "Part of a network of reactions for the thermal atomic layer deposition of CoSi2 on itself. The slab was cut from the crystal at rev-vdW-DF2's lattice (a = 5.349 Å), and is 10.7 Å thick, with its lowest 50% of atoms held and Si outermost. In rev-vdW-DF2 it had the lowest surface energy of 18 endings of 9 low-index faces that aren't polar, each in its smallest cell, at chemical potentials midway between those of the film's equilibria with its two neighbouring solids. In rev-vdW-DF2's tests of this slab with Cl, CO and an adatom, a finer k-mesh than the energies' moved an energy of adsorption by up to 0.02 eV (1.6%), a wider cell (where the site was the same) by 0.01 eV (1.2%), and more held layers by 0.09 eV (7.5%), where the percentages are of those energies' mean size.", "method": "Plane-wave PAW DFT in our DFT code. rev-vdW-DF2 made the structures and vibrations, from starts that learned potentials proposed, and r²SCAN+rVV10, optB88-vdW and RPBE are single points on those structures. optB88-vdW is close kin to rev-vdW-DF2, so their agreement shows little. RPBE has no dispersion, so it binds large fragments too weakly, to the slab and to each other. A star marks what is adsorbed. Energies are electronic, with no zero-point energy unless they say so. PET-MAD ran with D3 dispersion. The slab is Co36Si72, with its lowest 54 atoms held, in a cell of 1.12 nm² by 27.5 Å, with a dipole correction. Its k-mesh is 2×2 shifted for structures and 3×3 shifted for energies, which are extrapolated from a Gaussian smearing of 0.2 eV. Each energy had a search for lower electronic states. rev-vdW-DF2's also tested for a magnet, and the other methods have spin only where it found one. In a bond or a structure the slab's atoms are marked (s) and the layer's (l), and z is from the slab's highest atom under the layer alone. Atoms count as bonded within 1.22 times the sum of their covalent radii plus 0.1 Å, and hollows of different stacking aren't told apart. Wavenumbers are with the slab held still, so by the reduced mass the stretch of a bond to one of its atoms is too low, by up to about half where that atom is much the lighter. The layer is held still too, so the stretch of a heavy atom's bond to one of its light atoms can be several times too low. The layer's copies are spectators, and whatever the equation names is added to them. Every structure has that same count, which stay whole on the slab but are arranged anew, and its energy is taken against the layer alone, as its own search arranged it, which needn't be the lowest way. What is added can squeeze the spectators into the rest of a small cell, which can cost more than on a wide face at this coverage. Only a metal atom that is added, bare or in a complex, may bond to spectators, and not if one of its ligands is their like. Any other bond to one counts as another species, and so as another step. Whether such a layer would form, or last at a process's temperature, isn't tested here.", "the_layer_alone_in_rev-vdW-DF2": {"copies_by_their_bonds": {"C to 1 Co": 4}}, "known_errors": ["Against 9 binding energies of H, O and small molecules on Ru, Rh and Ir, derived from measurements, the mean absolute error was 0.33 eV (29% of the mean size) in rev-vdW-DF2, 0.49 (43%) in r²SCAN+rVV10, 0.33 (29%) in optB88-vdW and 0.29 (25%) in RPBE. In rev-vdW-DF2, all of them were too strong. RPBE's error is mostly that of NH₃ and two alkanes, which it binds too weakly or not at all. In rev-vdW-DF2, 7 differences between them of over 0.2 eV (0.61 on average) were 25% off, and 100% had the right sign. So rev-vdW-DF2 missed our pass mark (0.2 eV and 25%, with differences under 50% off and 85% right in sign). Trends between faces are barely tested. No measured case had a halogen, a precursor or a large ligand, or was on Mo or a compound.", "That check is of clean faces. Among spectators only two values were checked, water's binding among O on Ru and CO's barrier to burning among O on Rh (with 0.44 of a layer, against the measured 0.5), and the mean absolute error was 0.18 eV (20% of the mean size) in rev-vdW-DF2, 0.33 (37%) in r²SCAN+rVV10, 0.18 (21%) in optB88-vdW and 0.27 (30%) in RPBE. These are too few for a pass.", "A lower arrangement may exist. A fragment that is no step's reactant has seldom had such a start.", "Of 161 random states and tops on covered faces, a search twice as long from another seed found one lower by over 0.1 eV for 29 (18%), by 1.12 eV at most, and only a higher one for 25. It found one for 1 of the 2 that had none.", "In 14 random cases with no spin in the narrower cells, VASP's r²SCAN+rVV10 gave the saddles' heights over their two ends within 0.008 eV of this program's on average (1.0% of their mean size), and 0.04 eV at worst."], "search": "The learned potential PET-MAD relaxed 65 starts, and then 32 changes to the lowest. Some were set aside, as it broke up (4 starts); it bonded to a spectator (4 starts). Another learned potential relaxed the lowest again. DFT relaxed 5 of the proposed structures.", "reaction": "CH4(g) + SiH4(g) → SiH2CH3* + 1.5 H2(g)", "its_energy_eV": {"covered": {"rev-vdW-DF2": -0.44, "r²SCAN+rVV10": -0.67, "optB88-vdW": -0.36, "RPBE": 0.36, "range": "1.03 eV, 225% of their mean size (0.31 eV without RPBE)", "signs": "differ, but only by RPBE's"}, "clean": {"rev-vdW-DF2": -0.63, "r²SCAN+rVV10": -0.75, "optB88-vdW": -0.58, "RPBE": 0.01}}, "rise_from_the_clean_face_eV": {"rev-vdW-DF2": 0.19, "r²SCAN+rVV10": 0.08, "optB88-vdW": 0.22, "RPBE": 0.34, "range": "0.26 eV, 125% of their mean size (0.14 eV without RPBE)", "signs": "agree"}, "in_rev-vdW-DF2": {"bonded": "Si to 1 Co and 1 Si; H to 1 Si", "bonded_on_the_clean_face": "Si to 1 Co and 1 Si", "bonds_to_the_slab_Å": {"Si5–Co(s)": [2.26], "Si5–Si(s)": [2.5], "H6–Si(s)": [1.71]}, "own_bonds_Å": {"C1–H2": 1.1, "C1–H3": 1.1, "C1–H4": 1.1, "C1–Si5": 1.88, "Si5–H6": 1.67, "Si5–H7": 1.5}, "bader_charge_e": -0.05, "bader_charges_e": {"C1": -0.73, "H2": 0.04, "H3": 0.04, "H4": 0.03, "Si5": 1.89, "H6": -0.69, "H7": -0.62}, "work_function_eV": {"the_layer_alone": 5.38, "with_it": 4.92}, "wavenumbers_cm-1": "75 132 174 186 214 280 461 663 688 709 784 884 1203 1235 1395 1401 1420 2127 2946 3020 3034", "to_the_nearest_spectators_Å": ["H6–C(l) 2.62", "H3–O(l) 2.64", "H7–C(l) 2.79"], "structure_Å": "C1 0.00 0.00 3.01; H2 -0.63 -0.11 3.91; H3 0.95 0.47 3.31; H4 0.23 -1.00 2.61; Si5 -0.86 1.10 1.76; H6 -2.36 0.36 1.75; H7 -1.42 2.28 2.49; Co(s) -0.47 1.22 -0.47; Si(s) -2.44 0.18 0.05; C(l) -2.47 -2.23 1.43; O(l) 3.39 1.21 2.62; C(l) -2.44 4.66 1.45"}, "run_times": ["a search for a fragment's layers with the learned potential PET-MAD (144 atoms): 5,457 s on 16 vCPUs (AMD EPYC).", "anneals by molecular dynamics, and relaxations with a learned potential, and not DFT (116 atoms): 148 s on one shared H100.", "relaxations with a learned potential, and not DFT, 2 runs (116 to 123 atoms): 1 s each on one shared H100.", "rev-vdW-DF2 relaxation of a slab in our DFT code, 9 runs (116 to 123 atoms): 81 to 359 s each on 16 vCPUs (AMD EPYC, Intel Xeon).", "rev-vdW-DF2 single point on a slab in our DFT code, with a search for lower electronic states, 4 runs (116 to 123 atoms): 50 to 813 s each on 16 vCPUs (AMD EPYC, Intel Xeon).", "a search for a fragment's poses with the learned potential PET-MAD (115 atoms): 251 s on 16 vCPUs (AMD EPYC).", "a search for a fragment's poses among spectators with the learned potential PET-MAD (123 atoms): 534 s on 16 vCPUs (AMD EPYC).", "r²SCAN+rVV10 single point on a slab in our DFT code, with a search for lower electronic states, 2 runs (116 to 123 atoms): 226 to 255 s each on 16 vCPUs (AMD EPYC, Intel Xeon).", "optB88-vdW single point on a slab in our DFT code, with a search for lower electronic states, 2 runs (116 to 123 atoms): 58 to 78 s each on 16 vCPUs (AMD EPYC).", "RPBE single point on a slab in our DFT code, with a search for lower electronic states, 2 runs (116 to 123 atoms): 49 to 94 s each on 16 vCPUs (AMD EPYC, Intel Xeon).", "rev-vdW-DF2 force constants of an adsorbate by finite differences in our DFT code, 2 runs (123 atoms): 337 to 380 s each on 16 vCPUs (AMD EPYC, Intel Xeon)."]}